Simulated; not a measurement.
{"formula": "BaP4O11", "space_group": "P2_1/c", "property": "band gap", "method": {"name": "HSE06, without phonons or spin–orbit coupling, but for the values that name the coupling", "program": "dft"}, "notes": ["Coordinates of k are in the reciprocal axes of the conventional cell."], "caution": "The crystal's structure or ground state is in some doubt; see the notes after the results.", "values": {"band_gap_eV": 7.11, "gap_type": "indirect", "valence_top_at": "zone-boundary point k = (0.5, 0.5, −0.5)", "conduction_bottom_at": "Γ", "least_direct_gap_eV": 7.14, "least_direct_gap_at": "Γ", "band_gap_with_spin_orbit_eV": 7.11}, "structure": {"cell": {"a": 6.559, "b": 21.686, "c": 8.434, "beta": 110.11}, "sites": [["Ba", "4e", -0.0434, 0.1088, 0.352], ["P", "4e", 0.3374, 0.0648, 0.8076], ["P", "4e", 0.4169, 0.683, 0.5939], ["P", "4e", 0.4518, 0.6956, 0.9581], ["P", "4e", 0.3555, 0.0342, 0.1522], ["O", "4e", 0.1773, 0.0509, 0.642], ["O", "4e", 0.2191, 0.6582, 0.47], ["O", "4e", 0.2505, 0.6813, -0.0085], ["O", "4e", 0.1763, 0.0369, 0.2183], ["O", "4e", 0.2493, 0.0427, -0.0519], ["O", "4e", 0.3848, 0.7097, 0.7555], ["O", "4e", 0.4457, 0.5721, 0.2862], ["O", "4e", 0.3528, 0.1566, 0.4882], ["O", "4e", 0.384, 0.1362, 0.84], ["O", "4e", 0.4283, 0.5385, 0.656], ["O", "4e", 0.5331, 0.735, 0.5279]], "relaxed_in": "r²SCAN", "starting_structure": "a calculated one from the Materials Project"}, "ground_state": {"method": "r²SCAN", "program": "dft", "energy_above_hull_meV_per_atom": 14, "band_gap_eV": 6.05, "magnetic_order": "none"}, "notes_on_the_results": {"notes": ["Spin–orbit coupling doesn't change the gap in r²SCAN on this structure, and so is taken not to change HSE06's.", "The remaining notes are on the crystal's structure and ground state.", "The crystal's relaxation moved far from the starting structure.", "Another structure of this formula, one from the Materials Project in space group P2_1/c too but with its atoms arranged differently, lies 9 meV per atom below the crystal."], "on_the_method": {"known_error": "In our tests on 19 crystals other than halides to which it gave over 6 eV, HSE06 missed the measured gap, mostly an edge of absorption, by 0.65 eV on average, and was usually too narrow."}}, "run_times": {"this_property": ["HSE06 single point with band energies (64 atoms, 6 k-points, bands at 6 k-points): 63 s on 32 vCPUs (Intel Xeon).", "r²SCAN+SOC single point with band energies (64 atoms, 10 k-points, with a search for the band edges over many further k-points): 1.8 min on 16 vCPUs (Intel Xeon).", "Together these used 62 vCPU-minutes.", "Of these, the runs added for a study of the band edges with spin–orbit coupling (methods run: r²SCAN+SOC) used 28 vCPU-minutes.", "A calculation may also rest on runs that weren't added for it."]}}